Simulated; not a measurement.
{"formula": "La5Ag2", "space_group": "C2/c", "property": "relaxed structure and formation energy", "method": {"name": "r²SCAN", "program": "dft", "known_error": "On alloys and other crystals with few anions or none in our tests, it missed measured formation enthalpies by 0.05 eV per atom and volumes by 1.5% on average. Its competing phases and elements may have used any of our builds. Put on one zero, their energies agreed within 0.13 meV per atom in nine of ten, but about one magnetic run in fifty ended in another state."}, "notes": ["The hull is built from a list of measured and predicted phases of these elements, in the same method. Most of those were relaxed by a learned potential and then loosely by DFT, which in a few left the potential's cell as it was.", "In our tests the cohesive energies of 22 transition metals missed by 0.4 eV per atom on average, and a compound carries its elements' errors in proportion.", "The states at the Fermi level are averaged over about 0.1 eV.", "A label such as La1 counts that element's sites, in the structure's order.", "The formation energy is relative to double hcp La and fcc Ag.", "Our list of phases has no other structure of this formula, so none was compared."], "values": {"formation_energy_eV_per_atom": -0.113, "energy_above_hull_meV_per_atom": 42, "cohesive_energy_eV_per_atom": 3.74, "band_gap_eV": 0.0, "states_at_fermi_level_per_eV_per_atom": 0.95, "unenhanced_sommerfeld_coefficient_mJ_per_K2_per_mol_of_atoms": 2.24, "density_g_per_cm3": 6.52, "volume_Å3_per_atom": 33.12, "magnetic_order": "none", "dimensions_of_bonding": 3, "is_polar": false, "nearest_neighbours_Å": {"La–Ag": 3.03}, "neighbours": {"La1": "4 Ag at 3.13 Å and 8 La at 3.57 to 4.03 Å", "La2": "3 Ag (1 at 3.03, 1 at 3.31 and 1 at 3.79 Å) and 8 La at 3.57 to 4.01 Å", "La3": "3 Ag (1 at 3.08, 1 at 3.21 and 1 at 3.44 Å) and 9 La at 3.70 to 4.10 Å", "Ag": "8 La at 3.03 to 3.79 Å"}, "energy_above_that_mixture_meV_per_atom": 42}, "structure": {"cell": {"a": 17.916, "b": 7.207, "c": 7.204, "beta": 94.39}, "sites": [["La", "4e", 0, 0.0419, 0.25], ["La", "8f", 0.0887, 0.378, 0.976], ["La", "8f", 0.2258, 0.0575, 0.2946], ["Ag", "8f", 0.1125, 0.2125, 0.5565]], "relaxed_in": "r²SCAN", "before_relaxation": {"source": "a calculated one from the Alexandria database", "space_group": "C2/c", "cell": {"a": 18.104, "b": 7.075, "c": 7.336, "beta": 95.51}, "sites": [["La", "4e", 0, 0.0671, 0.25], ["La", "8f", 0.0906, 0.3822, 0.9574], ["La", "8f", 0.2255, 0.0705, 0.2978], ["Ag", "8f", 0.1116, 0.1978, 0.5696]]}}, "notes_on_the_results": {"notes": ["DFT reaches this structure both by itself and after a learned potential has taken the relaxation's first steps. No distortion of lower symmetry was looked for, except any that an order of spins or orbitals brings, so the crystal may be unstable against one.", "No lower state came from starting with parallel or opposed spins. The first, coarse run had moments, which died in the relaxation."]}, "run_times": {"relaxation_and_ground_state": ["The learned potential PET-MAD, first guess at the structure, which DFT may not use (14 atoms): 12 s on 4 vCPUs (Intel Xeon).", "r²SCAN single point, 3 runs (14 atoms): from 13 s (72 k-points, light settings) to 71 s (30 k-points, spin-polarised) on 4 vCPUs (AMD EPYC), summing to 2.5 min.", "r²SCAN single point, 16 runs (14 atoms): from 16 s to 74 s (both of those: 72 k-points, spin-polarised, light settings) on 16 vCPUs, summing to 10 min.", "r²SCAN relaxation, 4 runs (14 atoms): from 20 s (36 k-points, 4 steps) to 5.1 min (100 k-points, spin-polarised, 10 steps) on 16 vCPUs, summing to 8.1 min.", "r²SCAN single point with band energies (14 atoms, 120 k-points, bands at 157 k-points): 45 s on 16 vCPUs (Intel Xeon).", "Together these used 5.3 vCPU-hours."]}}